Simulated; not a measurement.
{"material": "amorphous Ni₆₁Au₂₂P₁₇", "nominal_atomic_percent": {"Au": 22.0, "Ni": 61.0, "P": 17.0}, "how_its_cells_were_made": "The learned potential PET-MAD-S 1.6 cooled 6 melts of about 100 atoms (starting temperature 1700 to 2000 K) at 19 to 22 K/ps, with its pressure corrected to DFT's, to 45% of their starting temperature, and then to 300 K in a few ps. VASP, in r²SCAN at one k-point, without spin, then relaxed each glass's atoms and volume at 0 K. So fast a quench leaves more disorder than a real glass has, and the composition may really crystallise or unmix.", "caution": "Some of these results are doubtful; see the notes after them.", "cell": "Number 2 of 6. One cell's values scatter about the glass's.", "atoms_in_the_cell": {"Au": 23, "Ni": 62, "P": 17}, "structure": {"method": "A learned potential's quench, relaxed in r²SCAN by VASP.", "cubic_cell_side_angstrom": 10.866, "positions_angstrom": {"Au": [[7.69, 1.17, 1.84], [7.7, 1.93, 9.77], [5.4, 1.15, 8.6], [5.32, 3.15, 10.65], [6.69, 3.63, 2.46], [9.35, 2.85, 3.36], [8.82, 9.86, 2.96], [9.21, 10.52, 0.1], [9.85, 2.36, 0.63], [7.96, 4.39, 0.1], [2.73, 4.12, 0.26], [0.12, 9.53, 4.46], [0.52, 4.02, 9.63], [2.93, 1.31, 0.77], [0.47, 0.1, 2.04], [2.87, 2.4, 8.83], [10.44, 4.94, 1.43], [1.16, 2.8, 2.26], [9.04, 4.01, 8.33], [2.95, 2.91, 5.91], [0.68, 1.09, 9.82], [1.98, 0.79, 4.31], [3.17, 10.51, 9.35]], "Ni": [[9.91, 7.43, 2.91], [4.37, 5.53, 5.98], [5.76, 5.96, 3.59], [0.05, 6.02, 7.84], [9.21, 5.65, 6.1], [7.54, 8.58, 7.22], [5.0, 8.23, 2.56], [3.56, 2.72, 3.19], [3.39, 6.97, 3.77], [8.28, 6.48, 8.09], [7.11, 2.69, 7.08], [4.69, 5.77, 10.18], [6.28, 10.36, 3.54], [10.3, 9.99, 8.68], [7.17, 7.97, 3.58], [7.04, 6.74, 10.35], [2.42, 7.07, 6.9], [7.59, 4.35, 4.82], [2.01, 5.22, 2.52], [4.65, 7.84, 5.75], [9.41, 3.21, 5.93], [6.8, 10.83, 6.3], [9.36, 10.16, 6.49], [9.74, 6.11, 10.05], [10.48, 1.09, 5.25], [3.76, 10.34, 3.09], [0.99, 9.17, 6.97], [2.54, 8.88, 4.9], [0.69, 2.6, 7.26], [5.19, 1.32, 1.91], [5.3, 3.57, 4.78], [3.65, 7.97, 8.87], [5.25, 9.51, 7.76], [5.13, 8.32, 10.82], [9.46, 1.4, 7.94], [7.78, 10.53, 8.57], [3.29, 6.94, 1.2], [4.68, 3.78, 7.74], [0.42, 7.88, 9.21], [0.35, 7.14, 5.58], [4.56, 4.82, 1.75], [6.45, 10.54, 10.6], [2.08, 6.14, 9.59], [4.54, 10.25, 5.41], [7.83, 6.21, 1.94], [6.87, 6.63, 5.77], [1.84, 8.69, 2.51], [7.05, 1.81, 4.45], [8.93, 8.07, 5.28], [6.63, 4.74, 8.75], [3.25, 9.6, 0.86], [2.09, 4.67, 7.55], [8.79, 8.36, 9.63], [5.8, 6.91, 8.08], [2.02, 5.37, 5.04], [7.37, 8.62, 1.17], [5.07, 1.61, 6.18], [0.73, 3.12, 4.71], [0.81, 9.59, 10.83], [10.5, 5.26, 4.01], [2.62, 0.38, 6.84], [0.59, 7.24, 0.9]], "P": [[8.44, 6.22, 4.1], [3.81, 5.85, 8.17], [8.45, 1.25, 6.0], [3.82, 4.83, 3.81], [0.43, 0.41, 7.18], [0.29, 4.64, 6.16], [6.45, 8.93, 5.33], [6.63, 8.7, 9.29], [3.23, 9.13, 6.95], [9.25, 7.5, 0.76], [9.85, 8.0, 7.42], [5.7, 6.59, 1.3], [1.16, 6.94, 3.53], [5.32, 10.05, 1.47], [6.33, 4.68, 6.58], [4.89, 1.2, 4.1], [2.24, 8.06, 10.56]]}}, "density": {"method": "The volume that VASP's r²SCAN gave after the learned potential's quench.", "known_error": "Against 31 measured amorphous metals it was 3% high on average, and its root-mean-square error in a change was 9%.", "g_per_cm3": 11.3}, "resistivity": {"method": "Calculated by the Kubo–Greenwood formula, in r²SCAN without spin, by our plane-wave PAW DFT code, at 500 eV on a shifted 3×3×3 mesh. The formula's delta function is broadened to a half-width of 0.1 eV at 1/e of its height. The conductivity is averaged over the axes. The structure is VASP's relaxed one, with no thermal motion, so the temperature enters only by the Fermi function. Spin–orbit coupling, localisation beyond the cell, and a real sample's impurities, voids and surfaces are left out.", "known_error": "It narrowly missed our bar on 93 measured amorphous metals with under 40% of Mn, Fe and Co. It was about 10% low on average, and the root-mean-square error of the logarithm was 26% (32% among films), against 53% for one constant. By a split made afterwards, the 71 that are based on transition metals give 21% against 28%, with 83% of clearly different pairs in the right order, where our bar is 85%. All ten that measure over 300 µΩ cm came out at 0.4 to 0.7 of that. Only one of the 93 held nitrogen, and none was a boride or phosphide of an early transition metal.", "at_300_k_microohm_cm": 112.0, "at_other_broadenings_microohm_cm": {"0.05 eV": 103.0, "0.2 eV": 120.0, "0.4 eV": 136.0}, "notes_on_the_results": {"cautions": ["Among the checked alloys that were calculated at 100 to 200 µΩ cm, one constant did as well as this method (22%), so a small difference from another such alloy may not be real."]}}, "density_of_states": {"method": "Our sums over the same levels, in r²SCAN without spin, by our plane-wave PAW DFT code, each broadened by exp(−x²/s²) with s = 0.15 eV, and counting both spins.", "known_error": "It wasn't checked against measurements. A measured Sommerfeld coefficient is larger than the bare one, by the electrons' coupling to vibrations and spins.", "at_the_fermi_level_per_ev_and_atom": 0.63}, "notes_on_the_results": {"caution": ["Some or all of this alloy's cells have partly unmixed, into domains about as wide as a cell. So the values can depend on the cell's size, and needn't be a uniform glass's."]}, "run_times": ["r²SCAN ground state and Kubo–Greenwood sums in our DFT code (102 atoms): 290 s on 16 vCPUs (AMD EPYC)."]}